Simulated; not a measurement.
{"series": "Wet etching by HF, with 3 further water molecules: GaCl₂(H₂O) bound to an element of group V", "what_changes": "the group that leaves", "about": "These values are gathered from the members' own records, and the series may have further members that aren't given here. A pair of members is compared in the methods that have both. The methods disagree on it if two put it in opposite orders, each by more than any stated margin, and it's otherwise too close to tell if one is within that margin. Signs are counted likewise. A percentage is null where the mean size is within the margin. Agreement between methods doesn't show that they're right.", "quantities": [{"quantity": "the free-energy barrier at 25 °C, in kJ/mol, as the largest rise from the separate reactants, their complex or an intermediate", "methods_and_checks": ["Each cluster is a free molecule, whose name gives the bond that breaks after a dash, or as atoms 1 and 2 of its SMILES, and one step's rate isn't a film's etch rate. The functionals' values are def2-TZVPD single points by PySCF 2.15.1, in SMD water unless another continuum is named, on B3LYP-D4's structures, which a learned potential proposed, and with B3LYP-D4's vibrations. Any CCSD(T) is Psi4 1.11's DLPNO, with MP2's correction to the basis limit and ωB97M-V's solvation. The separate reactants are the cluster alone, and the etchant with its waters, each at 1 mol/L but for water, which is pure. Every method's barrier is along the path whose top is the lowest found by ωB97M-V, though it may start from a minimum beside that path, and every method's highest free energy is on that same path, which needn't be the lowest by the other methods. These calculations missed their check against measurements. ωB97M-V's barriers are 13 kJ/mol (17%) off on average for molecules in water, and order 49 of 53 clearly different pairs rightly, but its differences are about as far off as the measured ones are large. Against films' etch rates it's 27 kJ/mol (30%) off for Si, Ge and their compounds, and 44 (54%) too low for metals' oxides. It orders only 24 of 35 clear pairs of films rightly, and wrongly makes nitride faster than silica in dilute HF, and Ge slower than Si in H₂O₂.", "A metal starts with at most four neighbours here, fewer than it has in many solids, and so may react far more easily than its film. Its levels include its uptake of water, which is taken to be fast, so they aren't like for like with a nonmetal's. It can take up only the case's own few waters, which it shares with any second metal, so it may still have too few."], "members": [{"member": "GaCl₂(H₂O)–NH₂", "note": "Binding first. The cluster's form has NH₃(Ga) and OH(Ga) in place of the named form's NH₂(Ga) and OH₂(Ga), since none was found that is clearly lower by ωB97M-V.", "ωB97M-V": 41.8, "PBE0-D3(BJ)": 43.3, "r²SCAN-D4": 38.4, "LC-ωPBE-D3(BJ)": 48.2, "ωB97M-V in C-PCM": 47.6}, {"member": "GaCl₂(H₂O)–PH₂", "note": "Binding first.", "ωB97M-V": 45.3, "PBE0-D3(BJ)": 33.9, "r²SCAN-D4": 30.0, "LC-ωPBE-D3(BJ)": 32.0, "ωB97M-V in C-PCM": 39.7}, {"member": "GaCl₂(H₂O)–AsH₂", "note": "Binding first.", "ωB97M-V": 50.1, "PBE0-D3(BJ)": 41.5, "r²SCAN-D4": 39.0, "LC-ωPBE-D3(BJ)": 35.7, "ωB97M-V in C-PCM": 59.3}, {"member": "GaCl₂(H₂O)–SbH₂", "note": "Binding first.", "ωB97M-V": 78.3, "PBE0-D3(BJ)": 71.9, "r²SCAN-D4": 72.7, "LC-ωPBE-D3(BJ)": 62.8, "ωB97M-V in C-PCM": 90.9}], "agreement": {"margin": 4.0, "all methods": {"on_each_member's_sign": {"agree": 4, "disagree": 0}, "on_each_pair's_order": {"agree": 3, "disagree": 1, "too_close_to_tell": 2}}, "PBE0-D3(BJ) against ωB97M-V": {"on_each_member's_sign": {"agree": 4, "disagree": 0}, "on_each_pair's_order": {"agree": 4, "disagree": 0, "too_close_to_tell": 2}, "mean_difference": -6.22, "mean_absolute_difference_as_percent_of_the_mean_size": 12.9, "mean_absolute_difference_in_changes_between_members_as_percent_of_their_mean_size": 35.8}, "r²SCAN-D4 against ωB97M-V": {"on_each_member's_sign": {"agree": 4, "disagree": 0}, "on_each_pair's_order": {"agree": 4, "disagree": 0, "too_close_to_tell": 2}, "mean_difference": -8.85, "mean_absolute_difference_as_percent_of_the_mean_size": 16.4, "mean_absolute_difference_in_changes_between_members_as_percent_of_their_mean_size": 36.0}, "LC-ωPBE-D3(BJ) against ωB97M-V": {"on_each_member's_sign": {"agree": 4, "disagree": 0}, "on_each_pair's_order": {"agree": 3, "disagree": 1, "too_close_to_tell": 2}, "mean_difference": -9.2, "mean_absolute_difference_as_percent_of_the_mean_size": 23.0, "mean_absolute_difference_in_changes_between_members_as_percent_of_their_mean_size": 58.4}, "ωB97M-V in C-PCM against ωB97M-V": {"on_each_member's_sign": {"agree": 4, "disagree": 0}, "on_each_pair's_order": {"agree": 5, "disagree": 0, "too_close_to_tell": 1}, "mean_difference": 5.5, "mean_absolute_difference_as_percent_of_the_mean_size": 15.4, "mean_absolute_difference_in_changes_between_members_as_percent_of_their_mean_size": 50.7}}}, {"quantity": "the path's highest free energy above the separate reactants at 25 °C, in kJ/mol", "methods_and_checks": ["Each cluster is a free molecule, whose name gives the bond that breaks after a dash, or as atoms 1 and 2 of its SMILES, and one step's rate isn't a film's etch rate. The functionals' values are def2-TZVPD single points by PySCF 2.15.1, in SMD water unless another continuum is named, on B3LYP-D4's structures, which a learned potential proposed, and with B3LYP-D4's vibrations. Any CCSD(T) is Psi4 1.11's DLPNO, with MP2's correction to the basis limit and ωB97M-V's solvation. The separate reactants are the cluster alone, and the etchant with its waters, each at 1 mol/L but for water, which is pure. Every method's barrier is along the path whose top is the lowest found by ωB97M-V, though it may start from a minimum beside that path, and every method's highest free energy is on that same path, which needn't be the lowest by the other methods. These calculations missed their check against measurements. ωB97M-V's barriers are 13 kJ/mol (17%) off on average for molecules in water, and order 49 of 53 clearly different pairs rightly, but its differences are about as far off as the measured ones are large. Against films' etch rates it's 27 kJ/mol (30%) off for Si, Ge and their compounds, and 44 (54%) too low for metals' oxides. It orders only 24 of 35 clear pairs of films rightly, and wrongly makes nitride faster than silica in dilute HF, and Ge slower than Si in H₂O₂.", "A metal starts with at most four neighbours here, fewer than it has in many solids, and so may react far more easily than its film. Its levels include its uptake of water, which is taken to be fast, so they aren't like for like with a nonmetal's. It can take up only the case's own few waters, which it shares with any second metal, so it may still have too few."], "members": [{"member": "GaCl₂(H₂O)–NH₂", "ωB97M-V": 40.2, "PBE0-D3(BJ)": 43.3, "r²SCAN-D4": 37.4, "LC-ωPBE-D3(BJ)": 48.2, "ωB97M-V in C-PCM": 36.5}, {"member": "GaCl₂(H₂O)–PH₂", "ωB97M-V": 45.3, "PBE0-D3(BJ)": 30.5, "r²SCAN-D4": 25.0, "LC-ωPBE-D3(BJ)": 32.0, "ωB97M-V in C-PCM": 39.7}, {"member": "GaCl₂(H₂O)–AsH₂", "ωB97M-V": 50.1, "PBE0-D3(BJ)": 37.5, "r²SCAN-D4": 33.4, "LC-ωPBE-D3(BJ)": 35.7, "ωB97M-V in C-PCM": 59.3}, {"member": "GaCl₂(H₂O)–SbH₂", "ωB97M-V": 78.3, "PBE0-D3(BJ)": 69.7, "r²SCAN-D4": 66.3, "LC-ωPBE-D3(BJ)": 62.8, "ωB97M-V in C-PCM": 90.9}], "agreement": {"margin": 4.0, "all methods": {"on_each_member's_sign": {"agree": 4, "disagree": 0}, "on_each_pair's_order": {"agree": 3, "disagree": 2, "too_close_to_tell": 1}}, "PBE0-D3(BJ) against ωB97M-V": {"on_each_member's_sign": {"agree": 4, "disagree": 0}, "on_each_pair's_order": {"agree": 4, "disagree": 2}, "mean_difference": -8.22, "mean_absolute_difference_as_percent_of_the_mean_size": 18.3, "mean_absolute_difference_in_changes_between_members_as_percent_of_their_mean_size": 48.4}, "r²SCAN-D4 against ωB97M-V": {"on_each_member's_sign": {"agree": 4, "disagree": 0}, "on_each_pair's_order": {"agree": 4, "disagree": 1, "too_close_to_tell": 1}, "mean_difference": -13.0, "mean_absolute_difference_as_percent_of_the_mean_size": 24.2, "mean_absolute_difference_in_changes_between_members_as_percent_of_their_mean_size": 48.0}, "LC-ωPBE-D3(BJ) against ωB97M-V": {"on_each_member's_sign": {"agree": 4, "disagree": 0}, "on_each_pair's_order": {"agree": 3, "disagree": 2, "too_close_to_tell": 1}, "mean_difference": -8.8, "mean_absolute_difference_as_percent_of_the_mean_size": 23.9, "mean_absolute_difference_in_changes_between_members_as_percent_of_their_mean_size": 60.1}, "ωB97M-V in C-PCM against ωB97M-V": {"on_each_member's_sign": {"agree": 4, "disagree": 0}, "on_each_pair's_order": {"agree": 5, "disagree": 0, "too_close_to_tell": 1}, "mean_difference": 3.13, "mean_absolute_difference_as_percent_of_the_mean_size": 14.5, "mean_absolute_difference_in_changes_between_members_as_percent_of_their_mean_size": 56.7}}}, {"quantity": "the free energy of the whole reaction with the neutral reagent, between separate molecules with no explicit water at 25 °C, in kJ/mol", "methods_and_checks": ["Each cluster is a free molecule, whose name gives the bond that breaks after a dash, or as atoms 1 and 2 of its SMILES, and one step's rate isn't a film's etch rate. The functionals' values are def2-TZVPD single points by PySCF 2.15.1, in SMD water unless another continuum is named, on B3LYP-D4's structures, which a learned potential proposed, and with B3LYP-D4's vibrations. Any CCSD(T) is Psi4 1.11's DLPNO, with MP2's correction to the basis limit and ωB97M-V's solvation. The separate reactants are the cluster alone, and the etchant with its waters, each at 1 mol/L but for water, which is pure.", "Against eight measured equilibria, ωB97M-V's net reactions are 28 kJ/mol (109%) too favourable for the four in which HF replaces a borate's OH, and 6 (47%) off on average for the rest.", "Against the NBS tables (Wagman et al., J. Phys. Chem. Ref. Data 11, Suppl. 2, 1982), ωB97M-V in SMD hydrates a lone HF 14 kJ/mol (43%) too weakly, and a water 4 kJ/mol (16%) too strongly, which by itself makes the side with HF too high."], "members": [{"member": "GaCl₂(H₂O)–NH₂", "note": "The form of [NH2][Ga](<-[OH2])([Cl])[Cl] that is used has NH₃(Ga) and OH(Ga) in place of the named form's NH₂(Ga) and OH₂(Ga), since none was found that is clearly lower by ωB97M-V.", "ωB97M-V": 14.8, "PBE0-D3(BJ)": 20.6, "r²SCAN-D4": 14.7, "LC-ωPBE-D3(BJ)": 20.6, "CCSD(T)": 20.2, "ωB97M-V in C-PCM": 20.8}, {"member": "GaCl₂(H₂O)–PH₂", "ωB97M-V": -45.7, "PBE0-D3(BJ)": -33.6, "r²SCAN-D4": -46.9, "LC-ωPBE-D3(BJ)": -45.3, "CCSD(T)": -40.7, "ωB97M-V in C-PCM": -42.8}, {"member": "GaCl₂(H₂O)–AsH₂", "ωB97M-V": -31.0, "PBE0-D3(BJ)": -19.8, "r²SCAN-D4": -34.3, "LC-ωPBE-D3(BJ)": -33.2, "CCSD(T)": -26.1, "ωB97M-V in C-PCM": -29.4}, {"member": "GaCl₂(H₂O)–SbH₂", "ωB97M-V": -25.1, "PBE0-D3(BJ)": -12.3, "r²SCAN-D4": -28.3, "LC-ωPBE-D3(BJ)": -28.0, "CCSD(T)": -19.6, "ωB97M-V in C-PCM": -23.0}], "agreement": {"margin": 4.0, "all methods": {"on_each_member's_sign": {"agree": 4, "disagree": 0}, "on_each_pair's_order": {"agree": 6, "disagree": 0}}, "PBE0-D3(BJ) against ωB97M-V": {"on_each_member's_sign": {"agree": 4, "disagree": 0}, "on_each_pair's_order": {"agree": 6, "disagree": 0}, "mean_difference": 10.5, "mean_absolute_difference_as_percent_of_the_mean_size": 35.9, "mean_absolute_difference_in_changes_between_members_as_percent_of_their_mean_size": 11.7}, "r²SCAN-D4 against ωB97M-V": {"on_each_member's_sign": {"agree": 4, "disagree": 0}, "on_each_pair's_order": {"agree": 6, "disagree": 0}, "mean_difference": -1.95, "mean_absolute_difference_as_percent_of_the_mean_size": 6.7, "mean_absolute_difference_in_changes_between_members_as_percent_of_their_mean_size": 6.2}, "LC-ωPBE-D3(BJ) against ωB97M-V": {"on_each_member's_sign": {"agree": 4, "disagree": 0}, "on_each_pair's_order": {"agree": 6, "disagree": 0}, "mean_difference": 0.275, "mean_absolute_difference_as_percent_of_the_mean_size": 9.7, "mean_absolute_difference_in_changes_between_members_as_percent_of_their_mean_size": 15.3}, "CCSD(T) against ωB97M-V": {"on_each_member's_sign": {"agree": 4, "disagree": 0}, "on_each_pair's_order": {"agree": 6, "disagree": 0}, "mean_difference": 5.2, "mean_absolute_difference_as_percent_of_the_mean_size": 17.8, "mean_absolute_difference_in_changes_between_members_as_percent_of_their_mean_size": 1.2}, "ωB97M-V in C-PCM against ωB97M-V": {"on_each_member's_sign": {"agree": 4, "disagree": 0}, "on_each_pair's_order": {"agree": 6, "disagree": 0}, "mean_difference": 3.15, "mean_absolute_difference_as_percent_of_the_mean_size": 10.8, "mean_absolute_difference_in_changes_between_members_as_percent_of_their_mean_size": 7.5}}}]}